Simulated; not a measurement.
{"formula": "CaNbN2", "space_group": "R-3m", "property": "relaxed structure and formation energy", "method": {"name": "r²SCAN", "program": "dft", "known_error": "On compounds other than oxides and halides in our tests, it missed measured formation enthalpies by 0.06 eV per atom and volumes by 1.6% on average. Its competing phases and elements may have used any of our builds. Put on one zero, their energies agreed within 0.13 meV per atom in nine of ten, but about one magnetic run in fifty ended in another state."}, "notes": ["A learned potential took the relaxation's first steps, and DFT finished it. No distortion of lower symmetry was looked for, except any that an order of spins or orbitals brings, so the crystal may be unstable against one.", "The hull is built from a list of measured and predicted phases of these elements, in the same method. Most of those were relaxed by a learned potential and then loosely by DFT, which in a few left the potential's cell as it was.", "In our tests the cohesive energies of 22 transition metals missed by 0.4 eV per atom on average, and a compound carries its elements' errors in proportion.", "The states at the Fermi level are averaged over about 0.1 eV.", "The formation energy is relative to fcc Ca, bcc Nb and N₂ molecules.", "Our list of phases has no other structure of this formula, so none was compared."], "values": {"formation_energy_eV_per_atom": -1.375, "energy_above_hull_meV_per_atom": 19, "cohesive_energy_eV_per_atom": 5.9, "band_gap_eV": 0.0, "states_at_fermi_level_per_eV_per_atom": 0.41, "unenhanced_sommerfeld_coefficient_mJ_per_K2_per_mol_of_atoms": 0.96, "density_g_per_cm3": 5.53, "volume_Å3_per_atom": 12.1, "magnetic_order": "none", "dimensions_of_bonding": 3, "is_polar": false, "nearest_neighbours_Å": {"Nb–N": 2.18, "Ca–N": 2.42}, "neighbours": {"Ca": "6 N at 2.42 Å [CaN₆ octahedron, angles 82 to 98°]", "Nb": "6 N at 2.18 Å and 6 Nb at 3.17 Å [NbN₆ octahedron, angles 87 to 93°]", "N": "3 Nb at 2.18 Å and 3 Ca at 2.42 Å"}, "shortest_distances_of_other_pairs_Å": {"Ca–Ca": 3.17, "Ca–Nb": 3.33}, "lowest_mixture_of_other_formulas": [{"formula": "Ca2NbN3", "space_group": "Cmc2_1", "share_of_atoms": 0.75, "formation_energy_eV_per_atom": -1.413, "structure_is_from": "our own calculations"}, {"formula": "NbN", "space_group": "P-62m", "share_of_atoms": 0.25, "formation_energy_eV_per_atom": -1.338, "structure_is_by_analogy": true}], "energy_above_that_mixture_meV_per_atom": 19}, "structure": {"cell": {"a": 3.173, "c": 16.65}, "sites": [["Ca", "3a", 0, 0, 0], ["Nb", "3b", 0, 0, 0.5], ["N", "6c", 0, 0, 0.2382]], "relaxed_in": "r²SCAN", "before_relaxation": {"source": "a calculated one, made by putting other elements into a structure from the Materials Project or the Crystallography Open Database and relaxing it with the learned potential PET-OMat", "space_group": "R-3m", "cell": {"a": 3.198, "c": 16.721}, "sites": [["Ca", "3a", 0, 0, 0], ["Nb", "3b", 0, 0, 0.5], ["N", "6c", 0, 0, 0.2388]]}}, "notes_on_the_results": {"notes": ["Through its 6 N, Ca shares edges with 6 Ca and 6 Nb, and corners with 6 Nb. Through its 6 N, Nb shares edges with 6 Ca and 6 Nb, and corners with 6 Ca.", "No lower state came from starting with parallel or opposed spins."]}, "run_times": {"relaxation_and_ground_state": ["The learned potential PET-MAD, first guess at the structure, which DFT may not use (4 atoms): 10 s on 4 vCPUs (Intel Xeon).", "r²SCAN single point, 7 runs: from 3 s (4 atoms, 196 k-points, spin-polarised) to 13 s (8 atoms, 432 k-points, spin-polarised, light settings) on 4 vCPUs, summing to 39 s.", "r²SCAN single point (8 atoms, 432 k-points, spin-polarised, light settings): 5 s on 16 vCPUs (AMD EPYC).", "r²SCAN relaxation, 2 runs (4 atoms, 5 steps): 7 s (864 k-points) and 19 s (4,624 k-points) on 4 vCPUs (Intel Xeon 6975P-C).", "r²SCAN single point with band energies (4 atoms, 864 k-points, bands at 438 k-points): 5 s on 4 vCPUs (AMD EPYC 9R45).", "Together these used 6.7 vCPU-minutes."]}}